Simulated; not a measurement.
{"formula": "Cu2In2Se3S", "space_group": "C2", "property": "self-trapping of a carrier as a small polaron", "of": {"carrier": "hole"}, "method": {"name": "r²SCAN supercell at one k-point, searched from several distortions in PBEsol, with the carrier's self-interaction avoided by taking its energy from an orbital of the distorted, neutral cell and its forces from a run with a twentieth of it", "program": "VASP 6.6.1, with our DFT code for the permittivities", "known_error": "In 34 cases in oxides and halides, of which only three were free holes, it agreed with measurement on whether a carrier traps itself."}, "notes": ["A starting distortion around a single atom was calculated for Cu, Se and S, and for no other element.", "Only a few of the crystal's bonds and sites were distorted, so a trap elsewhere isn't ruled out.", "The remaining notes are on the crystal's structure and ground state.", "r²SCAN puts Cu's and Ag's filled d levels too high, so such a compound's gap is typically 0.6 to 1.1 eV too narrow, and can close."], "values": {"trapping_energy_eV": 0.0}, "structure": {"cell": {"a": 12.878, "b": 5.727, "c": 5.736, "beta": 116.42}, "sites": [["Cu", "4c", 0.118, 0, 0.8516], ["In", "4c", 0.1237, 0.4808, 0.3776], ["Se", "2a", 0, 0.7674, 0], ["Se", "4c", 0.2502, 0.2362, 0.2175], ["S", "2b", 0, 0.215, 0.5]], "relaxed_in": "r²SCAN", "starting_structure": "a calculated one, made by putting other elements into a structure from the Materials Project or the Crystallography Open Database and relaxing it with the learned potential PET-OMat"}, "ground_state": {"method": "r²SCAN", "program": "our DFT code", "energy_above_hull_meV_per_atom": 2, "magnetic_order": "none"}, "notes_on_the_results": {"notes": ["The supercell has 48 atoms, and its images lie 10.7 Å apart. In that cell, at one mean-value k-point, away from Γ, VASP relaxed seven starting distortions with PBEsol, in which none bound the hole, and then the likeliest of them with r²SCAN. In r²SCAN, at that k-point, the undistorted cell's highest filled orbital is 61% on Cu, 30% on Se and 7% on S, counting only what lies within spheres about the atoms.", "No self-trapped hole was found. From the likeliest starting structure it spread too far to count as localised in both functionals, even when the forces that it exerts on the atoms were artificially increased. So the trapping energy is given as 0. A large polaron, wider than the cell, isn't ruled out."]}, "run_times": {"this_property": ["Our DFT code, r²SCAN single point (8 atoms, 48 k-points): 13 s on 4 vCPUs (AMD EPYC).", "Our DFT code, r²SCAN DFPT permittivity and Born charges with their ground state (8 atoms, 50 k-points): 2.9 min on 16 vCPUs (AMD EPYC).", "Our DFT code, r²SCAN DFPT Γ-point phonons with their ground state (8 atoms, 50 k-points): 15 min on 16 vCPUs (AMD EPYC)."]}}